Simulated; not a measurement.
{"formula": "Ta2Ga", "space_group": "I4/mcm", "property": "orbital make-up of the electronic states", "method": {"name": "r²SCAN, with Löwdin's projections of the states", "program": "our DFT code", "known_error": "In our tests on 61 crystals, our DFT code and VASP agreed within 0.05 eV on a centre and 1 point on a share nine times in ten, but another choice of orbitals often changes a share by 10 to 60% of itself, and typically moves a centre by 0.1 eV, or by 0.3 for an early metal's d and 0.7 for a metal's p."}, "notes": ["Our DFT code projects the states on free atoms' orbitals, made orthogonal by Löwdin's method, and our own script averages over energy, so counts and shares are approximate.", "A shell's centre is the mean energy of the middle 80% of its filled states, over all its element's atoms, and its marks are the means around their 10% and 90% points. Its count includes its share of the bonds, so a formally empty shell has one too.", "Energies are from the Fermi level, and states are counted down to −17 eV. A shell may have gaps between its marks, so its centre is a mean and needn't be a level. Weight in a distant band can pull a mark far out, and the centre too.", "Densities of states are of both spins, and are converged to about 5%, except beside narrow peaks and in dips. Those at the Fermi level are averaged over about 0.1 eV, so beside a steep edge they take in its tail.", "The rest of the states lies in shells that aren't named, such as most elements' outer s, or in no orbital, as between the atoms. Most metals' empty p shells aren't projected on, so their neighbours' counts and shares take in part of that weight.", "These states are calculated without spin–orbit coupling, which would split Ta 5d."], "caution": "The crystal's structure or ground state is in some doubt; see the notes after the results.", "structure": {"cell": {"a": 6.277, "c": 5.102}, "sites": [["Ta", "8h", 0.1567, 0.6567, 0], ["Ga", "4a", 0, 0, 0.25]], "relaxed_in": "r²SCAN", "starting_structure": "a calculated one from the Open Quantum Materials Database"}, "values": {"filled_shells": {"Ta 5d": {"electrons_per_atom": 4.0, "centre_eV": -2.2, "lower_mark_eV": -5.1, "upper_mark_eV": -0.7}, "Ga 4s": {"electrons_per_atom": 1.0, "centre_eV": -7.72, "lower_mark_eV": -10.1, "upper_mark_eV": -3.1}, "Ga 4p": {"electrons_per_atom": 2.5, "centre_eV": -3.58, "lower_mark_eV": -7.5, "upper_mark_eV": -1.5}}, "states_at_the_fermi_level_per_eV_per_atom": 0.46, "mean_states_per_eV_per_atom_in_ranges_from_the_fermi_level": {"−1.5 to 0 eV": 0.55, "−0.3 to 0 eV": 0.48, "0 to 0.3 eV": 0.49, "0 to 1.5 eV": 0.58}, "shares_at_the_fermi_level_percent": {"Ta 5d": 85, "Ga 4p": 5, "the rest": 9}, "states_at_the_fermi_level_per_eV_per_atom_of_its_element": {"Ta 5d": 0.59, "Ga 4s": 0.005, "Ga 4p": 0.073}}, "ground_state": {"method": "r²SCAN", "program": "our DFT code", "energy_above_hull_meV_per_atom": 0, "magnetic_order": "none"}, "notes_on_the_results": {"notes": ["Within 1.5 eV of the Fermi level the density of states, per eV and atom and averaged over about 0.1 eV, is highest (1.08) at the lower end of that range. Within 1.5 eV of the Fermi level it is lowest (0.32) at −0.65 eV.", "The remaining notes are on the crystal's structure and ground state.", "Learned potentials relaxed some other structures of this formula and put them higher, and DFT didn't calculate them, so one may still be lower."]}, "run_times": {"this_property": ["Our DFT code, r²SCAN single point with density of states (6 atoms, 9×9×9 k-mesh, 17×17×17 k-mesh for the density of states): 9 s on 16 vCPUs (AMD EPYC)."]}}